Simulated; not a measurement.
{"formula": "LaIr2", "space_group": "Fd-3m", "property": "surface energy and work function", "of": {"face": "(1 1 1)", "terminations": ["Ir, with La at 0.56 Å beneath it as cut", "La, with 3 Ir at 1.67 Å beneath it as cut"]}, "method": {"name": "r²SCAN on a slab", "program": "dft", "known_error": "In our r²SCAN tests, work functions were 0.2 eV too low on average and up to 0.7 (37 faces of 16 crystals), and five elements' mean surface energies within 21% of measurement; compounds' are untested."}, "notes": ["The surface stress is rough: in our test on one face of a metal, it went from 0.8 to 1.9 N/m with the mesh and the thickness.", "The cut breaks 35.0 La–Ir (3.19 Å), 11.7 Ir–Ir (2.72 Å) and 11.7 La–La (3.34 Å) bonds per nm², for the two new faces together.", "The slab's two sides differ, so its energy and stress are their means, and any pair of numbers is in the order of the terminations.", "The slab is bare and stoichiometric. A learned potential (PET-OMat) chose its cut and starting positions, from which r²SCAN relaxed it, with its middle held. A reconstruction may have been missed, and no other thickness was tried.", "The values leave out spin–orbit coupling."], "caution": "The crystal's structure or ground state is in some doubt; see the notes after the results.", "structure": {"origin_choice": 2, "cell": {"a": 7.702}, "sites": [["La", "8a", 0.125, 0.125, 0.125], ["Ir", "16d", 0.5, 0.5, 0.5]], "relaxed_in": "r²SCAN", "starting_structure": "a measured one from the Crystallography Open Database", "slab": {"atoms": 18, "thickness_A": 13.3, "surface_cell": {"a": 5.45, "b": 5.45, "gamma": 120.0}}}, "values": {"mean_surface_energy_J_per_m2": 1.78, "work_function_eV": [3.15, 1.88], "mean_tensile_surface_stress_averaged_over_directions_N_per_m": 3.5, "outer_atoms_move_out_from_slab_middle_A": [{"Ir": -0.18}, {"La": -0.24}]}, "ground_state": {"method": "r²SCAN", "program": "dft", "energy_above_hull_meV_per_atom": 0, "magnetic_order": "none"}, "notes_on_the_results": {"notes": ["Another cut of this face gives 1.75 J/m².", "The remaining notes are on the crystal's structure and ground state.", "Spin–orbit coupling takes the ground state's density of states at the Fermi level from 0.31 to 0.56 per eV per atom. So large a change may come from a sharp peak, and is then unreliable."]}, "run_times": {"this_property": ["The learned potential PET-OMat, first guess at the structure, which DFT may not use (6 atoms): 8 s on 4 vCPUs (AMD EPYC).", "The learned potential PET-OMat, screening and relaxations of candidate slabs, 3 runs (at most 112 atoms): from 37 s (1 face) to 2.1 min (7 faces) on 16 vCPUs (AMD EPYC), summing to 3.4 min.", "r²SCAN relaxation in a fixed cell, 7 runs (cell with vacuum): from 26 s (18 atoms, 49 k-points, 5 steps) to 1.7 min (48 atoms, 25 k-points, 6 steps) on 16 vCPUs (AMD EPYC), summing to 8.0 min.", "r²SCAN single point, 10 runs: from 17 s (18 atoms, 100 k-points, cell with vacuum) to 1.8 min (30 atoms, 80 k-points, cell with vacuum) on 16 vCPUs (AMD EPYC), summing to 9.4 min.", "r²SCAN single point, 3 runs (6 atoms): from 37 s (1,700 k-points) to 58 s (1,920 k-points) on 4 vCPUs (AMD EPYC), summing to 2.3 min.", "Together these used 5.7 vCPU-hours.", "These runs were for 7 cuts of its faces together."]}}